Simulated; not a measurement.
{"formula": "Sr2Zn2GeSi", "space_group": "P-6m2", "property": "plasma frequency and Fermi velocity", "method": {"name": "r²SCAN", "program": "The DFT code and BoltzTraP2 26.3.1", "known_error": "In our tests on 28 metals, its plasma frequencies missed the measured ones by 13% in the median and were mostly too high, most of all in the magnets Fe and FeSn, at 1.7 and 2.6 times the measured."}, "notes": ["BoltzTraP2 interpolated the bands from 288 irreducible k-points. The sums over the Fermi surface are at 300 K, without spin–orbit coupling. The plasma frequency is Drude's, unscreened. All electrons are taken to have one mean free path λ, which isn't calculated. Correlations that make electrons heavier are left out."], "structure": {"cell": {"a": 4.307, "c": 9.013}, "sites": [["Sr", "2g", 0, 0, 0.249], ["Zn", "1c", "1/3", "2/3", 0], ["Zn", "1f", "2/3", "1/3", 0.5], ["Ge", "1d", "1/3", "2/3", 0.5], ["Si", "1e", "2/3", "1/3", 0]], "relaxed_in": "r²SCAN", "starting_structure": "a calculated one from the Open Quantum Materials Database"}, "values": {"plasma_frequency_eV": 1.58, "rms_fermi_velocity_1e5_m_per_s": 3.67, "resistivity_times_mean_free_path_1e-16_ohm_m2": 87.8, "lowest_plasma_frequency_eV": 0.79, "highest_plasma_frequency_eV": 1.85, "resistivity_times_mean_free_path_along_best_axis_1e-16_ohm_m2": 66.8, "resistivity_times_mean_free_path_along_worst_axis_1e-16_ohm_m2": 236}, "ground_state": {"method": "r²SCAN", "program": "dft", "energy_above_hull_meV_per_atom": 1, "magnetic_order": "none"}, "notes_on_the_results": {"notes": ["The plasma frequency is 1.85 eV in the ab plane and 0.79 along c, with a root mean square of 1.58. On their own k-mesh, these sums have 0.17 states per eV and atom at the Fermi level.", "The resistivity times λ is 66.8 × 10⁻¹⁶ Ω m² in the ab plane and 236 along c, with a harmonic mean of 87.8."]}, "run_times": {"this_property": ["r²SCAN single point with band energies, 2 runs (6 atoms, 405 k-points): 14 s (bands at 48 k-points) and 26 s (bands at 135 k-points) on 4 vCPUs (AMD EPYC).", "r²SCAN single point with band energies, 3 runs (6 atoms, 405 k-points): from 10 s (bands at 288 k-points) to 14 s (bands at 320 k-points) on 16 vCPUs (AMD EPYC), summing to 35 s.", "BoltzTraP2, band interpolation and Boltzmann transport, 3 runs (6 atoms, 6 bands): from 3 s (48 irreducible k-points) to 5 s (288 irreducible k-points) on 4 vCPUs (AMD EPYC), summing to 12 s.", "Together these used 13 vCPU-minutes."]}}